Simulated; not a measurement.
{"formula": "C13H18N8", "space_group": "P-1", "property": "spin–orbit splittings at the band edges", "method": {"name": "r²SCAN with spin–orbit coupling", "program": "dft", "known_error": "In our tests on 11 semiconductors with no atom heavier than tellurium, r²SCAN's split-off energies were typically 5% under the measured ones (in Carrier and Wei, arXiv:cond-mat/0403409), while its gaps are usually too narrow, and its spin splittings have had only one test against measurement (Sakano et al., arXiv:1205.3005)."}, "notes": ["The bands, and so the gap, were made self-consistent with spin–orbit coupling, with no atom moved.", "The crystal has an inversion, which with time reversal keeps every level twofold, so no band's spins are split.", "Coordinates of k are in the reciprocal axes of the conventional cell.", "The remaining notes are on the crystal's structure and ground state.", "In a crystal of molecules, the gap in r²SCAN+rVV10 was typically 35 to 45% narrower than by G₀W₀ in our tests."], "values": {"r²SCAN_gap_without_the_coupling_eV": 3.24, "r²SCAN_gap_with_the_coupling_eV": 3.24, "valence_top_at": "zone-boundary point k = (−0.5, 0.5, 0.5)", "conduction_bottom_at": "zone-boundary point k = (0, 0.5, −0.5)", "valence_spin_splitting_meV": 0, "valence_spin_splitting_coefficient_α_eV_Å": 0, "conduction_spin_splitting_meV": 0, "conduction_spin_splitting_coefficient_α_eV_Å": 0}, "structure": {"cell": {"a": 8.113, "b": 9.352, "c": 9.512, "alpha": 94.07, "beta": 104.75, "gamma": 105.96}, "sites": [["C", "2i", 0.0249, 0.4869, 0.2199], ["C", "2i", 0.1338, 0.9761, 0.7473], ["C", "2i", 0.2048, 0.946, 0.1361], ["C", "2i", 0.2152, 0.4581, 0.9121], ["C", "2i", 0.2239, 0.5351, 0.2935], ["C", "2i", 0.2443, 0.4421, 0.5358], ["C", "2i", 0.2465, 0.6848, 0.8352], ["C", "2i", 0.2496, 0.8574, 0.563], ["C", "2i", 0.2896, 0.9284, 0.7223], ["C", "2i", 0.3011, 0.3283, 0.5939], ["C", "2i", 0.3442, 0.3282, 0.3812], ["C", "2i", 0.3997, 0.0133, 0.1649], ["C", "2i", 0.4646, 0.0597, 0.7656], ["H", "2i", 0.0106, 0.8827, 0.7154], ["H", "2i", 0.1154, 0.0641, 0.6806], ["H", "2i", 0.1284, 0.7612, 0.5319], ["H", "2i", 0.1336, 0.0247, 0.0951], ["H", "2i", 0.163, 0.0221, 0.8625], ["H", "2i", 0.155, 0.8416, 0.0578], ["H", "2i", 0.1736, 0.9145, 0.237], ["H", "2i", 0.1874, 0.5222, 0.5763], ["H", "2i", 0.2019, 0.2571, 0.9781], ["H", "2i", 0.2294, 0.9421, 0.4925], ["H", "2i", 0.2675, 0.6521, 0.3457], ["H", "2i", 0.2939, 0.5297, 0.2101], ["H", "2i", 0.3031, 0.2957, 0.7007], ["H", "2i", 0.3631, 0.8232, 0.5473], ["H", "2i", 0.3801, 0.3038, 0.2823], ["H", "2i", 0.4202, 0.3769, 0.0221], ["H", "2i", 0.4639, 0.1481, 0.8479], ["H", "2i", 0.4894, 0.1115, 0.6706], ["N", "2i", 0.0365, 0.4114, 0.8483], ["N", "2i", 0.0695, 0.6499, 0.7692], ["N", "2i", 0.2747, 0.4419, 0.4005], ["N", "2i", 0.2851, 0.3603, 0.9829], ["N", "2i", 0.3266, 0.5935, 0.9093], ["N", "2i", 0.3475, 0.8231, 0.824], ["N", "2i", 0.3633, 0.2573, 0.4964], ["N", "2i", 0.4673, 0.1424, 0.1301]], "relaxed_in": "r²SCAN+rVV10", "starting_structure": "a measured one from the Crystallography Open Database"}, "ground_state": {"method": "r²SCAN+rVV10", "program": "dft", "energy_above_hull_meV_per_atom": 164, "magnetic_order": "none"}, "notes_on_the_results": {"notes": ["Without the coupling, neither edge is a threefold level that lies clear of the other bands, so no split-off energy is given."]}, "run_times": {"this_property": ["r²SCAN single point, 2 runs (78 atoms): 7 s (18 k-points) and 21 s (60 k-points) on 16 vCPUs (AMD EPYC).", "r²SCAN single point with band energies, 3 runs (78 atoms, 18 k-points): from 11 s (bands at 15 k-points) to 69 s (bands at 69 k-points) on 16 vCPUs, summing to 94 s.", "r²SCAN+SOC single point with band energies (78 atoms, 18 k-points, with a search for the band edges over many further k-points): 36 s on 16 vCPUs (AMD EPYC).", "Together these used 42 vCPU-minutes."]}}